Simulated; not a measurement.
{"material": "amorphous SiO₂/largely crystalline HfO₂ with an oxide layer of 75% Ge and 25% Gd", "family": "dipole layers between amorphous silica and largely crystalline hafnia", "design": {"dopant": "Gd", "codopant": "Ge", "share": 75}, "added_cations_1e14_per_cm2": {"Gd": 1.81, "Ge": 5.44}, "method": "Learned potentials made this structure. NEP89 quenched the two films, and PET-MAD relaxed them, and then, with every mass set to 25 u, melted the middle of the stack at 5000 K, held it at 3200 K for 4.5 ps, cooled it to 1400 K in 9 ps and then to 100 K, and relaxed it. r²SCAN in VASP at 420 eV (PAW, Γ point, dipole correction) then relaxed it for up to 12 steps, towards 0.12 eV/Å. Atoms tagged 0 stayed where the potentials put them, and those tagged 2 moved as one body. A threshold shift is the vacuum step of a blank, which is the same stack with a layer of HfO₂, less this stack's. The learned potential is poor for open 4f shells, so it melted Y in place of Gd, and only the DFT relaxation tells the two apart. There Gd is trivalent, with its 4f electrons held in the core, so their levels are left out of the gap. Our DFT code has no PAW file of Eu, Gd or Yb with 4f in the core, so VASP calculated these cells. The undoped ones are our DFT code's.", "check_against_measurements": "This method missed its check: for six elements, differences between mean shifts were 0.32 V off, where 0.25 was allowed and predicting no change gives 0.44. That supports a large change's direction, and not its size. The other quantities are unchecked. Measured with Gd alone, in other stacks: about −0.35 V from a cap of unknown dose, though +0.11 V without the gate's silicon overlayer (Caraveo-Frescas et al., Applied Physics Letters, 2012). No measured shift was compared for Ge.", "limits": "There is no silicon channel, gate metal or fixed charge, and the layer was put at the interface by hand. The potentials have no explicit long-range electrostatics. PET-MAD's energies favour large dipoles more than r²SCAN's do, so it probably exaggerates differences between layers. The slab's free faces can set its gap. The melt's height is fixed by an assumed volume for each oxide, which the added thickness mostly repeats.", "note": "This is one small glass. Its step scatters from glass to glass by 0.6 to 1.2 V, depending on the layer, so only the mean of many is a prediction. A state's shares are of its weight inside VASP's PAW spheres, and another division would give other shares.", "zero_of_the_shifts": "The blank only adds HfO₂ to HfO₂, which should shift nothing, yet its vacuum step lies 0.26 ± 0.05 V from that of the stack with no layer, for an unknown cause. So the zero of these shifts is unsure by about that much, and those from the blank were mostly more negative than the measured ones. This layer's mean shift is negative from the blank and positive from the stack with no layer, so the calculation doesn't show which way it moves a threshold.", "threshold_shift_of_all_cells_V": {"mean": -0.176, "standard_error": 0.08, "cells": 125, "mean_from_the_stack_with_no_layer": 0.092}, "r2SCAN": {"vacuum_step_hafnia_less_silica_eV": -0.142, "slab_gap_eV": 3.628, "highest_filled_state_shares": {"O": 0.93, "Si": 0.0, "Hf": 0.07, "Ge": 0.0, "Gd": 0.0}, "lowest_empty_state_shares": {"O": 0.46, "Si": 0.03, "Hf": 0.2, "Ge": 0.27, "Gd": 0.04}, "threshold_shift_V": -1.254, "largest_force_left_eV_per_angstrom": 0.15, "dopants": {"Gd": {"effective_coordination_number": 5.62, "oxygen_bond_angstrom": 2.324, "share_of_its_oxygens_on_Si": 0.7, "share_of_its_oxygens_on_Hf": 0.4}, "Ge": {"effective_coordination_number": 4.04, "oxygen_bond_angstrom": 1.77, "share_of_its_oxygens_on_Si": 0.17, "share_of_its_oxygens_on_Hf": 0.74}}, "Si_O_Si_bridges": 40, "oxygens_on_one_Si": 16, "O_O_bonds": 0}, "structure_from_the_learned_potentials": {"cell_angstrom": [10.5, 10.5, 29.0], "elements": "O O Si O Si O O O O O Si Si O O O O O O O Si O O Si O O O O O Si O O O O Si O Si O Si O O Si O O O Si O O O Si O Si Si Si Si Si O O O O O O O O O Si Si Si Si O Si O Si O O O Hf O O O O O O O Hf Hf O O O O O Hf Hf O O O O O O Hf Hf O O Hf O Hf O O Hf Hf O Hf Hf O O Hf O Hf O O Hf O O O O O O Hf O Hf O O Hf O O O Hf O Hf Hf O O Hf Hf O O O O Ge O O Ge O O Ge Ge O O O O Gd Ge O Gd Ge O O O", "tags": "11101100100001111100010011001010101110101001101101000000001100000111111121221212111222211121221111211111122112211222122221212222112211121122211211111111111111111111111", "positions_angstrom": [[0.635, 3.64, 11.625], [10.282, 3.915, 9.198], [2.097, 0.488, 9.416], [2.556, 7.418, 8.623], [0.095, 2.765, 10.307], [8.795, 2.444, 13.514], [2.048, 0.667, 7.796], [3.734, 3.728, 5.863], [1.368, 9.586, 9.76], [0.396, 8.59, 7.579], [4.088, 7.032, 8.273], [5.14, 9.681, 6.744], [4.251, 5.845, 7.186], [4.949, 0.01, 12.792], [4.922, 7.931, 12.052], [9.187, 5.561, 11.238], [0.179, 7.281, 9.78], [0.988, 6.141, 11.992], [7.866, 5.01, 7.474], [4.957, 4.532, 6.547], [5.914, 10.472, 7.946], [8.182, 0.02, 9.261], [1.022, 4.642, 8.437], [4.654, 8.32, 7.483], [6.728, 1.69, 10.807], [6.327, 8.871, 10.057], [7.579, 8.41, 7.774], [7.849, 2.363, 8.213], [2.651, 9.327, 20.176], [9.134, 9.117, 5.702], [0.381, 0.942, 13.479], [1.551, 3.405, 7.525], [7.168, 4.361, 9.826], [1.189, 8.236, 8.927], [8.502, 10.361, 13.966], [10.198, 6.863, 11.239], [6.913, 6.59, 11.221], [7.139, 3.821, 8.293], [3.093, 4.51, 12.194], [9.204, 5.132, 5.331], [1.777, 4.846, 11.35], [6.347, 9.361, 5.669], [3.873, 10.435, 6.071], [2.001, 4.992, 9.729], [5.734, 7.548, 10.732], [7.524, 7.031, 5.588], [3.269, 1.943, 12.306], [1.297, 1.764, 9.978], [2.306, 0.413, 6.213], [3.478, 0.347, 10.31], [7.704, 5.474, 5.925], [7.001, 9.549, 8.769], [0.225, 5.644, 5.718], [2.143, 3.384, 5.983], [7.676, 8.526, 6.149], [5.615, 3.677, 7.764], [6.231, 4.824, 5.519], [2.024, 1.841, 5.479], [4.841, 6.726, 9.658], [9.238, 2.006, 10.567], [0.423, 7.21, 5.262], [0.58, 5.734, 7.312], [1.295, 9.807, 5.547], [1.266, 4.502, 5.154], [0.193, 8.676, 5.987], [3.357, 3.258, 13.257], [7.574, 5.142, 11.154], [7.896, 1.556, 9.724], [9.511, 8.04, 12.071], [9.457, 1.154, 14.224], [4.836, 3.217, 13.898], [3.544, 0.406, 11.954], [9.169, 6.896, 22.012], [9.074, 7.854, 19.26], [7.42, 9.648, 23.785], [5.672, 8.36, 23.405], [1.561, 3.943, 17.407], [2.174, 4.376, 21.822], [4.811, 10.228, 17.387], [3.923, 1.966, 23.844], [0.412, 0.382, 20.253], [2.436, 9.884, 12.573], [3.684, 2.508, 16.494], [9.176, 3.117, 23.41], [0.421, 0.532, 22.311], [5.677, 4.368, 21.825], [0.425, 1.966, 23.838], [3.716, 8.13, 20.127], [0.535, 5.679, 20.176], [7.524, 4.014, 16.329], [9.17, 8.36, 23.404], [0.388, 7.207, 18.878], [3.917, 9.65, 23.779], [7.421, 7.208, 23.832], [10.401, 4.575, 15.454], [2.346, 6.156, 18.329], [1.762, 1.339, 17.919], [3.757, 2.977, 19.481], [7.421, 5.777, 22.305], [6.184, 8.941, 16.879], [7.274, 5.671, 20.049], [8.778, 6.452, 14.425], [5.624, 3.917, 19.612], [7.588, 10.309, 17.113], [3.993, 1.316, 18.187], [3.918, 7.21, 23.831], [3.921, 4.405, 23.777], [2.215, 4.423, 19.563], [9.055, 8.398, 13.932], [0.417, 9.651, 23.776], [3.92, 5.779, 22.305], [7.829, 1.721, 16.913], [7.37, 3.029, 19.993], [7.425, 1.964, 23.846], [3.922, 0.532, 22.317], [0.423, 4.407, 23.773], [5.467, 3.607, 16.045], [5.675, 9.618, 21.827], [2.172, 6.898, 22.007], [5.676, 3.114, 23.412], [2.174, 1.646, 22.023], [5.872, 2.367, 17.925], [5.671, 6.892, 22.015], [0.128, 6.722, 16.913], [2.169, 9.622, 21.821], [9.174, 4.371, 21.822], [2.174, 3.118, 23.408], [5.674, 1.643, 22.03], [4.318, 6.835, 18.76], [4.411, 7.578, 16.859], [9.172, 1.647, 22.026], [7.423, 0.529, 22.318], [2.154, 3.258, 14.332], [9.116, 5.179, 18.296], [6.13, 7.965, 18.816], [2.17, 8.362, 23.401], [0.393, 8.796, 14.433], [1.725, 2.23, 15.994], [0.42, 5.781, 22.3], [7.426, 4.404, 23.78], [9.165, 9.622, 21.825], [9.091, 3.883, 19.764], [8.71, 5.577, 16.349], [0.422, 7.211, 23.827], [7.421, 4.264, 12.479], [7.604, 7.126, 17.042], [5.08, 5.436, 15.217], [7.627, 6.992, 18.892], [0.609, 3.136, 19.896], [6.596, 1.946, 15.32], [1.224, 5.393, 16.448], [3.998, 5.401, 20.207], [3.715, 8.124, 14.348], [5.082, 8.85, 13.534], [0.433, 1.564, 19.065], [2.223, 0.4, 15.339], [5.304, 5.035, 17.983], [1.457, 8.803, 19.226], [6.401, 8.704, 14.692], [6.623, 2.135, 12.979], [3.948, 6.718, 15.398], [3.462, 0.233, 19.961], [9.579, 4.453, 13.356], [1.447, 10.129, 14.004], [2.349, 6.023, 15.307], [9.349, 2.123, 18.417], [9.708, 1.543, 15.798]]}, "structure_after_r2SCAN": {"cell_angstrom": [10.5, 10.5, 29.0], "elements": "O O Si O Si O O O O O Si Si O O O O O O O Si O O Si O O O O O Si O O O O Si O Si O Si O O Si O O O Si O O O Si O Si Si Si Si Si O O O O O O O O O Si Si Si Si O Si O Si O O O Hf O O O O O O O Hf Hf O O O O O Hf Hf O O O O O O Hf Hf O O Hf O Hf O O Hf Hf O Hf Hf O O Hf O Hf O O Hf O O O O O O Hf O Hf O O Hf O O O Hf O Hf Hf O O Hf Hf O O O O Ge O O Ge O O Ge Ge O O O O Gd Ge O Gd Ge O O O", "tags": "11101100100001111100010011001010101110101001101101000000001100000111111121221212111222211121221111211111122112211222122221212222112211121122211211111111111111111111111", "positions_angstrom": [[0.648, 3.666, 11.58], [10.275, 3.913, 9.175], [2.08, 0.494, 9.405], [2.556, 7.418, 8.623], [0.074, 2.769, 10.296], [8.699, 2.415, 13.411], [2.048, 0.667, 7.796], [3.734, 3.728, 5.863], [1.376, 9.582, 9.762], [0.396, 8.59, 7.579], [4.088, 7.032, 8.273], [5.14, 9.681, 6.744], [4.251, 5.845, 7.186], [4.935, 0.066, 12.695], [4.871, 7.952, 12.008], [9.173, 5.58, 11.202], [0.172, 7.266, 9.741], [0.966, 6.174, 11.96], [7.866, 5.01, 7.474], [4.957, 4.532, 6.547], [5.914, 10.472, 7.946], [8.182, 0.016, 9.271], [1.022, 4.642, 8.437], [4.654, 8.32, 7.483], [6.66, 1.714, 10.722], [6.301, 8.878, 10.04], [7.579, 8.41, 7.774], [7.849, 2.363, 8.213], [2.49, 9.447, 19.971], [9.134, 9.117, 5.702], [0.272, 0.927, 13.333], [1.551, 3.405, 7.525], [7.164, 4.387, 9.814], [1.189, 8.236, 8.927], [8.449, 10.305, 13.933], [10.173, 6.882, 11.205], [6.908, 6.625, 11.209], [7.139, 3.821, 8.293], [3.098, 4.603, 12.135], [9.204, 5.132, 5.331], [1.764, 4.897, 11.315], [6.347, 9.361, 5.669], [3.873, 10.435, 6.071], [2.003, 5.018, 9.699], [5.715, 7.556, 10.72], [7.524, 7.031, 5.588], [3.356, 2.052, 12.178], [1.26, 1.75, 9.972], [2.306, 0.413, 6.213], [3.493, 0.396, 10.231], [7.704, 5.474, 5.925], [7.001, 9.549, 8.769], [0.225, 5.644, 5.718], [2.143, 3.384, 5.983], [7.676, 8.526, 6.149], [5.615, 3.677, 7.764], [6.231, 4.824, 5.519], [2.024, 1.841, 5.479], [4.847, 6.711, 9.644], [9.204, 2.035, 10.562], [0.423, 7.21, 5.262], [0.58, 5.734, 7.312], [1.295, 9.807, 5.547], [1.266, 4.502, 5.154], [0.193, 8.676, 5.987], [3.296, 3.338, 13.182], [7.56, 5.175, 11.143], [7.88, 1.556, 9.713], [9.512, 8.091, 12.003], [9.369, 1.135, 14.126], [4.735, 3.334, 13.889], [3.55, 0.495, 11.866], [9.03, 7.002, 21.802], [8.926, 7.991, 19.098], [7.28, 9.755, 23.575], [5.533, 8.466, 23.196], [1.454, 4.002, 17.342], [2.034, 4.483, 21.612], [4.707, 10.364, 17.226], [3.784, 2.072, 23.634], [0.274, 0.475, 20.058], [2.417, 10.017, 12.488], [3.553, 2.658, 16.353], [9.036, 3.224, 23.2], [0.282, 0.639, 22.101], [5.538, 4.474, 21.615], [0.286, 2.073, 23.629], [3.558, 8.248, 19.902], [0.434, 5.797, 19.98], [7.446, 4.108, 16.237], [9.031, 8.467, 23.194], [0.21, 7.324, 18.704], [3.777, 9.757, 23.57], [7.281, 7.315, 23.622], [10.363, 4.605, 15.441], [2.21, 6.223, 18.076], [1.649, 1.424, 17.75], [3.633, 3.083, 19.324], [7.282, 5.884, 22.096], [6.069, 9.07, 16.756], [7.129, 5.761, 19.856], [8.776, 6.476, 14.303], [5.502, 4.01, 19.446], [7.474, 10.419, 17.007], [3.867, 1.442, 18.014], [3.779, 7.317, 23.622], [3.782, 4.512, 23.567], [2.096, 4.505, 19.416], [9.112, 8.412, 13.873], [0.278, 9.758, 23.566], [3.78, 5.886, 22.096], [7.718, 1.823, 16.808], [7.264, 3.141, 19.778], [7.286, 2.07, 23.636], [3.782, 0.639, 22.108], [0.284, 4.513, 23.563], [5.363, 3.741, 15.953], [5.536, 9.725, 21.617], [2.033, 7.005, 21.798], [5.536, 3.221, 23.202], [2.035, 1.753, 21.813], [5.737, 2.479, 17.794], [5.532, 6.999, 21.805], [0.021, 6.857, 16.736], [2.029, 9.729, 21.612], [9.034, 4.478, 21.612], [2.035, 3.224, 23.198], [5.535, 1.75, 21.82], [4.208, 6.951, 18.594], [4.267, 7.713, 16.725], [9.033, 1.753, 21.816], [7.284, 0.636, 22.109], [1.998, 3.284, 14.138], [9.042, 5.355, 18.175], [6.005, 8.051, 18.648], [2.031, 8.469, 23.191], [0.435, 8.82, 14.342], [1.585, 2.396, 15.885], [0.281, 5.888, 22.09], [7.286, 4.511, 23.57], [9.026, 9.728, 21.615], [8.979, 3.995, 19.596], [8.638, 5.663, 16.219], [0.282, 7.317, 23.618], [7.386, 4.309, 12.467], [7.513, 7.217, 16.862], [5.027, 5.578, 15.1], [7.512, 7.08, 18.702], [0.484, 3.236, 19.753], [6.502, 2.06, 15.232], [1.206, 5.534, 16.44], [3.855, 5.52, 20.01], [3.552, 8.22, 14.217], [4.969, 8.92, 13.459], [0.315, 1.676, 18.888], [2.135, 0.562, 15.243], [5.17, 5.123, 17.81], [1.296, 8.896, 19.034], [6.23, 8.793, 14.658], [6.508, 2.213, 12.911], [3.846, 6.816, 15.272], [3.317, 0.344, 19.759], [9.606, 4.411, 13.329], [1.422, 10.215, 13.926], [2.295, 6.011, 15.177], [9.243, 2.278, 18.245], [9.612, 1.581, 15.684]]}, "run_times": ["melt and quench of 2 cells with the learned potential PET-MAD, 64 runs (167 atoms): 2,115 to 6,260 s each on 4 vCPUs (AMD EPYC, Intel Xeon).", "r²SCAN relaxation in VASP, 127 runs (167 atoms): 898 to 16,058 s each on 16 vCPUs (AMD EPYC, Intel Xeon).", "HSE06 single point in VASP, 4 runs (167 atoms): 1,691 to 2,529 s each on 16 vCPUs (AMD EPYC).", "r²SCAN relaxation in VASP, with no result as it passed its time limit: 24,004 s on 16 vCPUs (AMD EPYC)."]}